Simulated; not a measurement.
{"formula": "K3LaAc2S6", "space_group": "C2/m", "property": "orbital make-up of the electronic states", "method": {"name": "r²SCAN+rVV10, with Löwdin's projections of the states", "program": "our DFT code", "known_error": "In our tests on 61 crystals, our DFT code and VASP agreed within 0.05 eV on a centre and 1 point on a share nine times in ten, but another choice of orbitals often changes a share by 10 to 60% of itself, and typically moves a centre by 0.1 eV, or by 0.3 for an early metal's d and 0.7 for a metal's p."}, "notes": ["Our DFT code projects the states on free atoms' orbitals, made orthogonal by Löwdin's method, and our own script averages over energy, so counts and shares are approximate.", "A shell's centre is the mean energy of the middle 80% of its filled states, over all its element's atoms, and its marks are the means around their 10% and 90% points. Its count includes its share of the bonds, so a formally empty shell has one too.", "Energies are from the valence-band top, and states are counted down to −12 eV, or −17 for K 3p, La 5d, Ac 6d and S 3p. A shell may have gaps between its marks, so its centre is a mean and needn't be a level. Weight in a distant band can pull a mark far out, and the centre too.", "The shares of the highest filled and the lowest empty state are means over any states that are degenerate with them. Those within 0.3 eV can differ, since a flatter band nearby can outweigh that state.", "The rest of the states lies in shells that aren't named, such as most elements' outer s, or in no orbital, as between the atoms. Most metals' empty p shells aren't projected on, so their neighbours' counts and shares take in part of that weight.", "The d shells of La and Ac are wide enough to take in part of the neighbours' states, so their weight in the filled states can be too high.", "The f shell of La is empty in the free atom, so its count is mixed in from other states, and its weight in the filled states depends much on the projection.", "The f shell of Ac is empty in the free atom, so its count is mixed in from other states, and its weight in the filled states depends much on the projection.", "The values leave out spin–orbit coupling.", "The remaining notes are on the crystal's structure and ground state.", "The gap in r²SCAN+rVV10 is typically 20 to 30% too narrow, by our tests."], "values": {"filled_shells": {"K 3p": {"electrons_per_atom": 6.0, "centre_eV": -12.31, "lower_mark_eV": -12.4, "upper_mark_eV": -12.2}, "La 5d": {"electrons_per_atom": 1.7, "centre_eV": null, "lower_mark_eV": null, "upper_mark_eV": -0.6}, "La 4f": {"electrons_per_atom": 0.2, "centre_eV": -0.44, "lower_mark_eV": -3.2, "upper_mark_eV": -0.1}, "Ac 6d": {"electrons_per_atom": 1.8, "centre_eV": null, "lower_mark_eV": null, "upper_mark_eV": -0.6}, "Ac 5f": {"electrons_per_atom": 0.5, "centre_eV": -1.57, "lower_mark_eV": -9.9, "upper_mark_eV": -0.1}, "S 3p": {"electrons_per_atom": 4.9, "centre_eV": -0.83, "lower_mark_eV": -1.7, "upper_mark_eV": -0.2}}, "shares_within_0.3_eV_of_the_valence_band_top_percent": {"S 3p": 89, "Ac 5f": 4, "Ac 6d": 1, "La 4f": 1, "La 5d": 1, "the rest": 4}, "shares_within_0.3_eV_of_the_conduction_band_bottom_percent": {"Ac 6d": 43, "La 5d": 30, "S 3p": 8, "La 4f": 2, "Ac 5f": 1, "the rest": 16}, "shares_of_the_highest_filled_state_percent": {"S 3p": 89, "Ac 5f": 7, "La 4f": 3, "the rest": 2}, "shares_of_the_lowest_empty_state_percent": {"Ac 6d": 48, "La 5d": 28, "S 3p": 7, "the rest": 17}}, "structure": {"cell": {"a": 19.249, "b": 4.363, "c": 8.856, "beta": 104.42}, "sites": [["K", "2a", 0, 0, 0], ["K", "4i", 0.3336, 0, 0.6663], ["La", "2c", 0, 0, 0.5], ["Ac", "4i", 0.3344, 0, 0.1691], ["S", "4i", 0.1565, 0, 0.5964], ["S", "4i", 0.1733, 0, 0.0664], ["S", "4i", 0.4941, 0, 0.276]], "relaxed_in": "r²SCAN+rVV10", "starting_structure": "a calculated one from the Alexandria database"}, "ground_state": {"method": "r²SCAN+rVV10", "program": "our DFT code", "energy_above_hull_meV_per_atom": 3, "magnetic_order": "none"}, "notes_on_the_results": {"notes": ["Part of La 5d lies far down, among the s bands, which pull its lower mark down to −10.5 eV, and can pull its centre too, which comes out at −2.18 eV, so neither is given as a value.", "Part of Ac 6d lies far down, among the s bands, which pull its lower mark down to −10.9 eV, and can pull its centre too, which comes out at −2.75 eV, so neither is given as a value.", "The highest energy at which K 3p holds most of the states is −12.18 eV, and the next band begins 1.20 eV above that."]}, "run_times": {"this_property": ["Our DFT code, r²SCAN+rVV10 single point with density of states (12 atoms, 108 k-points, 1,183-point k-mesh for the density of states): 1.9 min on 16 vCPUs (Intel Xeon)."]}}